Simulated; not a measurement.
{"formula": "Ni2InAs", "space_group": "Pbcm", "property": "Bader charges", "method": {"name": "r²SCAN, with Bader's analysis of the density", "program": "our DFT code", "known_error": "In our tests on over 100 crystals, our DFT code's and VASP's mean charges of an element differed by 0.01 e in the median, and by about 0.3 e at most, in perchlorates, where our DFT code's match a calculation with all the electrons."}, "notes": ["Sites are numbered by element in the order of the structure's list, and are given only where an element's atoms differ by 0.05 e or more.", "A Bader charge is not an oxidation state: in a salt it's usually smaller, and in an alloy it also counts how the atoms share the space.", "Our own script averages the atoms' charges, and gives any maximum of the density on a bond between two like atoms of a non-metal or metalloid to those atoms.", "Electrons between the atoms, as in an electride, count as an atom's unless the density has a maximum there."], "values": {"mean_charges_e": {"Ni": -0.12, "In": 0.46, "As": -0.22}, "charges_of_unlike_sites_e": {"Ni1": -0.01, "Ni2": -0.23}, "mean_basin_volumes_Å3": {"Ni": 12.7, "In": 18.7, "As": 17.4}}, "structure": {"cell": {"a": 7.507, "b": 6.463, "c": 5.07}, "sites": [["Ni", "4c", 0.0933, 0.25, 0], ["Ni", "4c", 0.6687, 0.25, 0], ["In", "4d", 0.3863, 0.1007, 0.25], ["As", "4d", 0.1256, 0.5624, 0.25]], "relaxed_in": "r²SCAN", "starting_structure": "a calculated one from the Alexandria database"}, "ground_state": {"method": "r²SCAN", "program": "our DFT code", "energy_above_hull_meV_per_atom": 18, "magnetic_order": "none"}, "notes_on_the_results": {"notes": ["The remaining notes are on the crystal's structure and ground state.", "The crystal's relaxation began in space group P2_1/c with 16 atoms in the primitive cell, and ended within 0.03 Å of the higher symmetry of space group Pbcm."]}, "run_times": {"this_property": ["Our DFT code, r²SCAN single point with Bader charges (16 atoms, 350 k-points): 26 s on 16 vCPUs (AMD EPYC)."]}}